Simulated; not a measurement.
{"formula": "Li5Cr2N5", "space_group": "P-1", "property": "orbital make-up of the electronic states", "method": {"name": "r²SCAN, with Löwdin's projections of the states", "program": "our DFT code", "known_error": "In our tests on 61 crystals, our DFT code and VASP agreed within 0.05 eV on a centre and 1 point on a share nine times in ten, but another choice of orbitals often changes a share by 10 to 60% of itself, and typically moves a centre by 0.1 eV, or by 0.3 for an early metal's d and 0.7 for a metal's p."}, "notes": ["Our DFT code projects the states on free atoms' orbitals, made orthogonal by Löwdin's method, and our own script averages over energy, so counts and shares are approximate.", "A shell's centre is the mean energy of the middle 80% of its filled states, over all its element's atoms, and its marks are the means around their 10% and 90% points. Its count includes its share of the bonds, so a formally empty shell has one too.", "What a shell has below the lowest energy that is counted, as in the 2s bands of N, O and F, is left out, so its count can be short.", "Energies are from the Fermi level, and states are counted down to −12 eV. A shell may have gaps between its marks, so its centre is a mean and needn't be a level. Weight in a distant band can pull a mark far out, and the centre too.", "Densities of states are of both spins, and are converged to about 5%, except beside narrow peaks and in dips. Those at the Fermi level are averaged over about 0.1 eV, so beside a steep edge they take in its tail.", "The rest of the states lies in shells that aren't named, such as most elements' outer s, or in no orbital, as between the atoms. Most metals' empty p shells aren't projected on, so their neighbours' counts and shares take in part of that weight.", "The remaining notes are on the crystal's structure and ground state.", "r²SCAN can give a metal moments that are too large, or that the real one lacks, and can choose the wrong order."], "caution": "The crystal's structure or ground state is in some doubt; see the notes after the results.", "values": {"filled_shells": {"Cr 3d": {"electrons_per_atom": 4.3, "centre_eV": -4.34, "lower_mark_eV": -5.7, "upper_mark_eV": -1.1}, "N 2p": {"electrons_per_atom": 4.3, "centre_eV": -3.97, "lower_mark_eV": -5.6, "upper_mark_eV": -2.0}}, "states_at_the_fermi_level_per_eV_per_atom": 0.11, "mean_states_per_eV_per_atom_in_ranges_from_the_fermi_level": {"−1.5 to 0 eV": 0.11, "−0.3 to 0 eV": 0.18, "0 to 0.3 eV": 0.15, "0 to 1.5 eV": 0.32}, "shares_at_the_fermi_level_percent": {"Cr 3d": 52, "N 2p": 41, "the rest": 7}, "states_at_the_fermi_level_per_eV_per_atom_of_its_element": {"Cr 3d": 0.33, "N 2p": 0.1}}, "structure": {"cell": {"a": 4.887, "b": 6.223, "c": 8.167, "alpha": 94.33, "beta": 107.2, "gamma": 95.04}, "sites": [["Li", "1a", 0, 0, 0], ["Li", "1c", 0, 0.5, 0], ["Li", "2i", 0.2974, 0.0177, 0.5591], ["Li", "2i", 0.2979, 0.519, 0.5593], ["Li", "2i", 0.4915, 0.1002, 0.8776], ["Li", "2i", 0.4932, 0.5998, 0.8777], ["Cr", "2i", 0.0725, 0.2268, 0.2946], ["Cr", "2i", 0.0759, 0.7269, 0.2953], ["N", "2i", 0.0031, 0.2508, 0.5032], ["N", "2i", 0.2169, 0.3189, 0.8755], ["N", "2i", 0.2197, 0.8189, 0.8764], ["N", "2i", 0.2788, 0.9874, 0.2926], ["N", "2i", 0.2799, 0.4944, 0.2928]], "relaxed_in": "r²SCAN", "starting_structure": "a calculated one from the Alexandria database"}, "ground_state": {"method": "r²SCAN", "program": "our DFT code", "energy_above_hull_meV_per_atom": 78, "magnetic_order": "ferromagnetic", "kind_of_order_is_decided_in_this_method": false}, "notes_on_the_results": {"notes": ["Within 1.5 eV of the Fermi level the density of states, per eV and atom and averaged over about 0.1 eV, is highest (0.52) at the upper end of that range. Unaveraged, it is under 0.002, as in a gap or a very light band, from about −1.66 to −1.36 eV.", "The remaining notes are on the crystal's structure and ground state.", "The crystal's relaxation began in space group C2/m with 12 atoms in the primitive cell, and didn't keep that symmetry.", "The ground state's bands, in r²SCAN, touch or overlap only slightly, and that functional can close a real gap."]}, "run_times": {"this_property": ["Our DFT code, r²SCAN single point with density of states (48 atoms, 120 k-points, 756-point k-mesh for the density of states, spin-polarised): 15 min on 16 vCPUs (Intel Xeon)."]}}